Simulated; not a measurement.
{"step": "Ta(CH3O)2(NH3)* → Ta(CH3OH)(CH3O)(NH2)*", "face": "ε-TaN(10-11)", "about": "Part of a network of reactions for the thermal atomic layer deposition of TaN on itself. The slab was cut from the crystal at rev-vdW-DF2's lattice (a = 5.210, c = 2.913 Å), and is 9.2 Å thick, with its lowest 58% of atoms held and N outermost. In rev-vdW-DF2 it had the lowest surface energy of 12 endings with the film's own formula, of 4 low-index faces that aren't polar, each in its smallest cell. In rev-vdW-DF2's tests of this slab with Cl, CO and an adatom, a finer k-mesh than the energies' moved an energy of adsorption by up to 0.02 eV (0.7%), a wider cell (where the site was the same) by 0.006 eV (0.3%), and more held layers by 0.03 eV (1.1%), where the percentages are of those energies' mean size. Vibrations are taken on a rigid slab, so by the reduced mass the stretch of a bond to one of its N, other than H's, can be a quarter or more too low. The film is taken to be this form of the crystal, though it may grow in another, or be amorphous.", "method": "Plane-wave PAW DFT in our DFT code. rev-vdW-DF2 made the structures and vibrations, from starts that learned potentials proposed, and r²SCAN+rVV10, optB88-vdW and RPBE are single points on those structures. optB88-vdW is close kin to rev-vdW-DF2, so their agreement shows little, and RPBE has no dispersion, so it binds large fragments too weakly. A star marks what is adsorbed. Each fragment is alone in its cell on a clean face, where a film that grows is crowded and rough. Energies are electronic, with no zero-point energy unless they say so. The slab is Ta48N48, with its lowest 56 atoms held, in a cell of 1.12 nm² by 27.5 Å, with a dipole correction. Its k-mesh is 2×2 shifted for structures and 3×3 shifted for energies, which are extrapolated from a Gaussian smearing of 0.2 eV. Each energy had a search for lower electronic states. rev-vdW-DF2's also tested for a magnet, and the other methods have spin only where it found one. Wavenumbers are with the slab held still, so by the reduced mass the stretch of a bond to one of its atoms is too low, by up to about half where that atom is much the lighter. Reactants and products are each at their lowest found, and apart, from runs that aren't among those timed here. Atoms count as bonded within 1.22 times the sum of their covalent radii plus 0.1 Å, and hollows of different stacking aren't told apart.", "search": "The learned potential PET-MAD began 18 scans and 40 guesses with the bonds half made, and refined the lowest, which it also tried at 24 other places. Another learned potential climbed from 32 copies of the lowest tops. DFT tried 4 of the lowest paths, and a lower one may exist. Moves between sites and conformers are taken to be faster than the step. One calculator jumped between all these structures, which is the likely cause of any warning on its trajectory's energy.", "known_errors": ["Against 15 barriers of small molecules on Ru, Rh, Ir and NiAl, derived from measurements (three are those of functionals that match molecular beams, one of them RPBE), the mean absolute error was 0.41 eV (46% of the mean size) in rev-vdW-DF2, 0.50 (55%) in r²SCAN+rVV10, 0.35 (39%) in optB88-vdW and 0.16 (18%) in RPBE. On average rev-vdW-DF2 put the 7 from the gas 0.56 eV (77%) too low, the 5 splittings on the surface 0.29 eV (31%) too low and the 3 recombinations 0.28 eV (22%) too high. In rev-vdW-DF2, 29 differences between them of over 0.2 eV (0.87 on average) were 58% off, and 86% had the right sign. So rev-vdW-DF2 missed our pass mark (0.2 eV and 25%, with differences under 50% off and 85% right in sign). RPBE met it. Trends between faces are barely tested. No measured case had a halogen, a precursor or a large ligand, or was on Mo or a silicide.", "In all 26 whole reactions that were checked against tabulated enthalpies (of metal halides, carbonyls and RuO₄), all four methods put the way from the gaseous precursor to the film too far uphill, by a mean 1.6 to 1.9 eV a molecule (47% to 57% of the mean size). Their spread doesn't show this error, and how it's shared among the steps is unknown.", "A random 162 steps were searched again on PET-MAD alone, about three times as hard and from another seed. In rev-vdW-DF2 its top was over 0.1 eV lower (about 14% of a typical barrier) in 24, and that much higher in 11. Only 10 of the lower ones were converged saddles that lead to the products, and those were at most 0.5 eV lower.", "As a test of the program alone, VASP made r²SCAN+rVV10 single points on the same structures for 1099 steps of smaller fragments without spin. Its barriers differed from our DFT code's by a mean 0.004 eV (0.6% of their mean size), and by at most 0.03."], "outcome": "The top is a saddle that was converged on DFT's forces, with a negative curvature along its mode. DFT relaxations from its two sides gave the structures before and after it. Those could stop at 0.05 eV/Å, so either may be a shelf and no true minimum.", "top_above_the_reactants_eV": {"rev-vdW-DF2": 1.23, "r²SCAN+rVV10": 1.29, "optB88-vdW": 1.26, "RPBE": 1.24, "range": "0.06 eV, 5% of their mean size (0.06 eV without RPBE)"}, "reaction_energy_eV": {"rev-vdW-DF2": 0.41, "r²SCAN+rVV10": 0.42, "optB88-vdW": 0.45, "RPBE": 0.4, "range": "0.05 eV, 12% of their mean size (0.04 eV without RPBE)", "signs": "agree"}, "rates": {"about": "By transition-state theory, at kT/h over the highest in free energy of the top and the two sides, with no tunnelling, diffusion or count of equivalent paths. Where two fragments meet, a constant is per site, and is to be multiplied by both coverages. The adsorbate's atoms vibrate harmonically on a rigid slab, with imaginary modes and those under 50 cm⁻¹ raised to that, which understates the entropy of what is loosely bound.", "°C": [200, 300, 400], "forward": {"rev-vdW-DF2_zero_point_change_to_the_top_eV": -0.14, "rev-vdW-DF2_prefactor_over_the_top_at_300_°C_per_s": "2.7e+12", "log10_rate_constant_per_s": {"rev-vdW-DF2": [0.8, 2.8, 4.3], "r²SCAN+rVV10": [0.1, 2.3, 3.8], "optB88-vdW": [0.4, 2.5, 4.0], "RPBE": [0.6, 2.7, 4.2], "range": [0.7, 0.5, 0.5], "range_without_RPBE": [0.7, 0.5, 0.5]}}, "backward": {"rev-vdW-DF2_zero_point_change_to_the_top_eV": -0.11, "rev-vdW-DF2_prefactor_over_the_top_at_300_°C_per_s": "4.2e+12", "log10_rate_constant_per_s": {"rev-vdW-DF2": [5.1, 6.4, 7.4], "r²SCAN+rVV10": [4.4, 5.9, 7.0], "optB88-vdW": [5.0, 6.4, 7.4], "RPBE": [4.7, 6.2, 7.2], "range": [0.7, 0.5, 0.4], "range_without_RPBE": [0.7, 0.5, 0.4]}}}, "in_rev-vdW-DF2": {"apart": {"Ta(CH3O)2(NH3)*": "Ta to 2 N and 4 Ta; O to 1 Ta", "Ta(CH3OH)(CH3O)(NH2)*": "Ta to 2 N and 4 Ta; N to 1 Ta"}, "along_the_path": {"before": {"eV_against_the_top_on_the_structures_mesh": -1.16, "parting_N12–H15_Å": 1.03, "forming_O6–H15_Å": 2.76, "bonded": "Ta to 2 N and 4 Ta; O to 1 Ta"}, "top": {"eV_against_the_top_on_the_structures_mesh": 0.0, "parting_N12–H15_Å": 1.42, "forming_O6–H15_Å": 1.14, "bonded": "Ta to 2 N and 4 Ta; O to 1 Ta"}, "after": {"eV_against_the_top_on_the_structures_mesh": -0.21, "parting_N12–H15_Å": 2.45, "forming_O6–H15_Å": 0.98, "bonded": "Ta to 2 N and 4 Ta; O to 1 Ta"}}, "at_the_top": {"bonds_to_the_slab_Å": {"Ta1–N(s)": [1.99, 2.09], "Ta1–Ta(s)": [2.81, 3.03, 3.16, 3.45], "O11–Ta(s)": [2.06]}, "own_bonds_Å": {"Ta1–O6": 2.18, "C2–O6": 1.42, "Ta1–O11": 2.14, "C7–O11": 1.43, "Ta1–N12": 2.17, "O6–H15": 1.14}, "bader_charge_e": 0.61, "bader_charges_e": {"Ta1": 1.87, "C2": 0.5, "O6": -1.15, "C7": 0.48, "O11": -1.19, "N12": -1.24}, "work_function_eV": {"clean": 4.28, "with_it": 3.47}, "d_band_centre_of_the_bonded_atoms_when_clean_eV": 0.95, "largest_move_of_a_slab_atom_Å": 0.14, "wavenumbers_cm-1": "872i 38 65 76 93 113 129 145 150 168 184 196 214 232 329 364 373 449 467 562 618 663 1007 1049 1127 1127 1141 1147 1308 1408 1421 1428 1432 1438 1444 1507 1803 2901 2903 2971 2972 2999 3019 3398 3480", "structure_Å": "Ta1 0.00 0.00 1.05; C2 -0.55 -2.64 2.98; H3 -0.05 -3.39 2.34; H4 -1.62 -2.63 2.72; H5 -0.43 -2.92 4.03; O6 0.06 -1.37 2.75; C7 2.60 1.33 2.51; H8 3.69 1.37 2.36; H9 2.20 2.36 2.43; H10 2.38 0.90 3.50; O11 2.03 0.50 1.50; N12 -0.47 0.95 2.94; H13 0.18 1.57 3.43; H14 -1.40 1.37 3.01; H15 -0.33 -0.42 3.27; Ta(s) -1.55 0.21 -1.28; Ta(s) 0.42 2.82 -0.89; Ta(s) 0.47 -2.45 -0.87; N(s) 0.52 0.77 -0.82; Ta(s) 2.63 0.14 -0.44; N(s) -1.06 -1.40 0.12"}}, "run_times": ["a search for a fragment's poses with the learned potential PET-MAD (111 atoms): 755 s on 16 vCPUs (Intel Xeon).", "a search for a step's saddles with the learned potential PET-MAD (111 atoms): 2,510 s on 16 vCPUs (Intel Xeon).", "rev-vdW-DF2 search for a saddle and its ends in our DFT code, with the learned potential PET-MAD choosing the steps, 2 runs (111 atoms): 1,683 to 2,771 s each on 16 vCPUs (Intel Xeon).", "rev-vdW-DF2 relaxation of a slab in our DFT code (96 atoms): 72 s on 16 vCPUs (AMD EPYC).", "rev-vdW-DF2 single point on a slab in our DFT code, with a search for lower electronic states, 3 runs (96 to 111 atoms): 88 to 951 s each on 16 vCPUs (AMD EPYC, Intel Xeon).", "r²SCAN+rVV10 single point on a slab in our DFT code, with a search for lower electronic states, 2 runs (96 to 111 atoms): 280 to 633 s each on 16 vCPUs (AMD EPYC, Intel Xeon).", "optB88-vdW single point on a slab in our DFT code, with a search for lower electronic states, 2 runs (96 to 111 atoms): 127 to 155 s each on 16 vCPUs (AMD EPYC, Intel Xeon).", "RPBE single point on a slab in our DFT code, with a search for lower electronic states, 2 runs (96 to 111 atoms): 103 to 284 s each on 16 vCPUs (Intel Xeon).", "searches for saddles and their ends with a learned potential, and not DFT (111 atoms): 47 s on one shared H100.", "rev-vdW-DF2 force constants of an adsorbate by finite differences in our DFT code, 3 runs (111 atoms): 733 to 1,719 s each on 16 vCPUs (AMD EPYC, Intel Xeon)."]}